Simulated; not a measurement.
{"material": "amorphous SiO₂/largely crystalline HfO₂ with an oxide layer of 75% Sc and 25% Ga", "family": "dipole layers between amorphous silica and largely crystalline hafnia", "design": {"dopant": "Ga", "codopant": "Sc", "share": 75}, "added_cations_1e14_per_cm2": {"Ga": 1.81, "Sc": 5.44}, "method": "Learned potentials made this structure. NEP89 quenched the two films, and PET-MAD relaxed them, and then, with every mass set to 25 u, melted the middle of the stack at 5000 K, held it at 3200 K for 4.5 ps, cooled it to 1400 K in 9 ps and then to 100 K, and relaxed it. r²SCAN at 500 eV (PAW, Γ point, dipole correction) then relaxed it for up to 12 steps, towards 0.12 eV/Å. Atoms tagged 0 stayed where the potentials put them, and those tagged 2 moved as one body. The undoped stacks' and crystalline oxides' values were calculated beforehand in the DFT code, with the same PAW files. A threshold shift is the vacuum step of a blank, which is the same stack with a layer of HfO₂, less this stack's.", "check_against_measurements": "This method missed its check: for six elements, differences between mean shifts were 0.32 V off, where 0.25 was allowed and predicting no change gives 0.44. That supports a large change's direction, and not its size. The other quantities are unchecked. No measured shift was compared for Ga. Measured with Sc alone, in other stacks: −0.05 V for a whole film of its oxide, with fixed charge taken out (Adachi et al., ECS Transactions 11(4), 157, 2007).", "limits": "There is no silicon channel, gate metal or fixed charge, and the layer was put at the interface by hand. The potentials have no explicit long-range electrostatics. PET-MAD's energies favour large dipoles more than r²SCAN's do, so it probably exaggerates differences between layers. The slab's free faces can set its gap. The melt's height is fixed by an assumed volume for each oxide, which the added thickness mostly repeats.", "note": "This is one small glass. Its step scatters from glass to glass by 0.6 to 1.2 V, depending on the layer, so only the mean of many is a prediction. A state's shares are as the DFT code divides it among the atoms, and another division would give other shares.", "zero_of_the_shifts": "The blank only adds HfO₂ to HfO₂, which should shift nothing, yet its vacuum step lies 0.26 ± 0.05 V from that of the stack with no layer, for an unknown cause. So the zero of these shifts is unsure by about that much, and those from the blank were mostly more negative than the measured ones. This layer's mean shift is negative from the blank and positive from the stack with no layer, so the calculation doesn't show which way it moves a threshold.", "threshold_shift_of_all_cells_V": {"mean": -0.206, "standard_error": 0.065, "cells": 125, "mean_from_the_stack_with_no_layer": 0.062}, "r2SCAN": {"vacuum_step_hafnia_less_silica_eV": -0.85, "slab_gap_eV": 3.986, "highest_filled_state_shares": {"O": 0.95, "Si": 0.0, "Hf": 0.05, "Ga": 0.0, "Sc": 0.0}, "lowest_empty_state_shares": {"O": 0.49, "Si": 0.06, "Hf": 0.01, "Ga": 0.36, "Sc": 0.08}, "threshold_shift_V": -0.567, "largest_force_left_eV_per_angstrom": 0.109, "dopants": {"Ga": {"effective_coordination_number": 3.82, "oxygen_bond_angstrom": 1.858, "share_of_its_oxygens_on_Si": 0.88, "share_of_its_oxygens_on_Hf": 0.12}, "Sc": {"effective_coordination_number": 4.8, "oxygen_bond_angstrom": 2.079, "share_of_its_oxygens_on_Si": 0.81, "share_of_its_oxygens_on_Hf": 0.35}}, "Si_O_Si_bridges": 36, "oxygens_on_one_Si": 24, "O_O_bonds": 0}, "structure_from_the_learned_potentials": {"cell_angstrom": [10.5, 10.5, 29.0], "elements": "O O O O O O Si O O O O O Si Si O O Si O O Si O O Si Si O O O Si O Si Si O O O O O Si O O O Si O O Si Si Si O Si Si Si Si Si O O Si Si O O O O O Si O O Si O O O O O O O Hf O Hf Hf O Hf Hf Hf O Hf O O O O O O O Hf Hf O Hf Hf O O O O Hf O O O Hf O O O O Hf O O O O O Hf O O O Hf Hf Hf O Hf O O O Hf Hf O O O O O O O O O O Hf Hf O O O Hf O Ga O O O Sc O O Sc O Sc O Ga Sc O Sc Sc O O O O", "tags": "11011101000011110100001111110101011001101010001011111001111110011000000121112121222212212121211121221121211211122111211112222122112212222121112211111111111111111111", "positions_angstrom": [[7.496, 0.775, 14.178], [0.65, 9.799, 14.324], [5.738, 10.232, 6.442], [1.667, 6.142, 11.445], [3.847, 3.314, 12.349], [4.875, 2.232, 9.818], [6.43, 6.566, 7.671], [9.985, 7.559, 11.854], [1.25, 0.537, 7.555], [0.655, 1.933, 5.435], [3.642, 8.702, 6.881], [6.142, 5.999, 9.192], [2.483, 4.858, 14.862], [5.211, 6.968, 10.196], [10.037, 1.394, 9.245], [5.113, 1.772, 13.9], [0.728, 7.141, 8.072], [2.266, 2.05, 9.522], [9.621, 7.134, 5.525], [8.644, 1.46, 8.41], [10.139, 5.967, 7.829], [3.02, 0.403, 5.762], [5.376, 3.038, 12.885], [5.927, 0.377, 14.323], [2.448, 0.773, 13.228], [6.427, 0.393, 10.743], [0.549, 0.353, 11.55], [8.64, 7.921, 12.684], [0.461, 9.756, 5.33], [6.475, 9.561, 11.628], [0.999, 1.764, 8.592], [4.838, 6.155, 11.561], [2.16, 6.698, 7.419], [0.878, 7.637, 9.593], [5.993, 4.216, 13.805], [4.944, 6.432, 6.956], [1.363, 0.512, 5.939], [7.584, 2.333, 9.335], [5.786, 7.814, 15.366], [7.773, 0.113, 8.184], [3.649, 1.194, 9.635], [8.379, 9.39, 6.013], [0.056, 4.284, 17.954], [7.14, 9.61, 7.07], [4.124, 10.233, 6.82], [3.674, 7.267, 7.591], [6.467, 2.792, 11.73], [10.28, 2.947, 6.42], [0.98, 7.547, 11.197], [7.027, 7.193, 16.256], [2.046, 10.369, 11.848], [6.385, 1.952, 10.344], [7.458, 6.862, 12.782], [0.056, 8.493, 7.476], [9.87, 8.713, 6.023], [2.089, 10.013, 15.032], [3.385, 9.187, 14.559], [1.938, 8.73, 11.842], [3.652, 5.819, 14.16], [5.395, 0.344, 15.866], [9.832, 1.659, 14.008], [9.252, 5.818, 6.473], [8.962, 2.128, 6.958], [8.082, 9.292, 11.864], [8.673, 1.504, 15.109], [9.746, 4.379, 5.829], [3.961, 7.389, 9.186], [6.796, 8.162, 7.734], [7.65, 5.815, 6.878], [4.055, 0.388, 8.313], [0.745, 3.134, 7.735], [3.318, 0.19, 10.86], [5.29, 6.526, 22.14], [0.13, 1.486, 18.064], [5.427, 0.235, 18.404], [8.985, 5.45, 18.392], [5.289, 2.642, 23.613], [7.016, 8.174, 19.54], [3.54, 3.938, 23.243], [1.737, 0.202, 17.962], [1.79, 2.642, 23.616], [7.041, 9.189, 23.241], [0.04, 0.159, 21.855], [7.04, 2.688, 21.659], [5.294, 3.989, 19.766], [5.292, 7.894, 23.611], [5.29, 10.334, 23.665], [1.864, 9.299, 19.482], [3.538, 2.687, 21.658], [8.758, 0.307, 18.345], [3.54, 9.188, 23.241], [7.075, 5.759, 15.452], [7.038, 3.938, 23.243], [0.124, 2.87, 19.538], [7.039, 1.609, 18.102], [8.67, 6.764, 19.907], [3.54, 0.16, 21.851], [5.294, 3.703, 16.582], [8.788, 6.524, 22.141], [0.043, 7.938, 21.655], [3.889, 9.425, 17.812], [8.784, 9.293, 19.819], [0.04, 9.186, 23.242], [1.753, 4.066, 19.813], [3.541, 5.41, 21.854], [9.041, 8.647, 14.057], [5.294, 1.498, 20.025], [1.789, 6.524, 22.139], [8.805, 1.554, 19.996], [10.366, 9.532, 17.928], [7.064, 9.586, 18.039], [8.79, 7.893, 23.612], [8.789, 10.335, 23.67], [5.192, 5.29, 18.262], [3.593, 6.81, 17.857], [1.825, 5.567, 16.105], [0.041, 2.686, 21.661], [7.104, 2.98, 19.562], [0.074, 8.225, 19.528], [3.474, 2.87, 19.588], [1.887, 6.789, 19.952], [5.291, 1.275, 22.141], [3.541, 7.937, 21.656], [1.79, 5.084, 23.666], [5.289, 5.084, 23.668], [1.761, 5.494, 18.221], [1.79, 1.274, 22.143], [8.791, 2.643, 23.616], [5.26, 6.703, 19.961], [2.326, 0.859, 15.951], [8.786, 5.084, 23.669], [7.038, 5.41, 21.854], [1.696, 9.028, 16.401], [7.043, 7.938, 21.656], [1.789, 7.892, 23.61], [7.042, 0.162, 21.853], [1.791, 10.333, 23.669], [3.593, 8.109, 19.507], [0.039, 3.938, 23.245], [3.422, 4.273, 18.07], [5.31, 9.294, 19.875], [8.894, 4.056, 19.843], [8.792, 1.275, 22.144], [0.038, 5.41, 21.855], [2.387, 2.582, 13.464], [5.859, 8.356, 10.756], [8.205, 2.903, 15.724], [7.184, 4.56, 18.083], [3.126, 5.296, 12.21], [1.63, 4.331, 13.494], [0.091, 6.816, 18.109], [5.848, 6.309, 13.73], [5.753, 9.787, 13.094], [10.003, 8.923, 15.898], [3.67, 1.507, 18.022], [6.782, 3.956, 15.61], [3.823, 8.211, 16.196], [1.857, 1.498, 19.939], [4.154, 2.067, 16.133], [9.765, 10.5, 12.992], [9.0, 0.319, 16.2], [3.004, 3.3, 15.113], [6.442, 7.008, 17.783], [8.544, 7.622, 16.516]]}, "structure_after_r2SCAN": {"cell_angstrom": [10.5, 10.5, 29.0], "elements": "O O O O O O Si O O O O O Si Si O O Si O O Si O O Si Si O O O Si O Si Si O O O O O Si O O O Si O O Si Si Si O Si Si Si Si Si O O Si Si O O O O O Si O O Si O O O O O O O Hf O Hf Hf O Hf Hf Hf O Hf O O O O O O O Hf Hf O Hf Hf O O O O Hf O O O Hf O O O O Hf O O O O O Hf O O O Hf Hf Hf O Hf O O O Hf Hf O O O O O O O O O O Hf Hf O O O Hf O Ga O O O Sc O O Sc O Sc O Ga Sc O Sc Sc O O O O", "tags": "11011101000011110100001111110101011001101010001011111001111110011000000121112121222212212121211121221121211211122111211112222122112212222121112211111111111111111111", "positions_angstrom": [[7.843, 0.527, 14.208], [0.974, 9.36, 14.252], [5.738, 10.232, 6.442], [1.837, 5.901, 11.375], [4.025, 3.018, 12.44], [4.93, 2.132, 9.884], [6.43, 6.566, 7.671], [10.183, 7.311, 11.888], [1.25, 0.537, 7.555], [0.655, 1.933, 5.435], [3.642, 8.702, 6.881], [6.142, 5.999, 9.192], [2.747, 4.447, 14.909], [5.187, 6.894, 10.205], [10.041, 1.389, 9.244], [5.402, 1.467, 13.978], [0.728, 7.141, 8.072], [2.28, 1.998, 9.536], [9.621, 7.134, 5.525], [8.644, 1.46, 8.41], [10.139, 5.967, 7.829], [3.02, 0.403, 5.762], [5.549, 2.742, 12.957], [6.276, 0.096, 14.362], [2.705, 0.426, 13.229], [6.551, 0.228, 10.721], [0.736, 0.129, 11.547], [8.795, 7.708, 12.623], [0.461, 9.756, 5.33], [6.654, 9.383, 11.593], [0.999, 1.764, 8.592], [4.856, 6.0, 11.528], [2.16, 6.698, 7.419], [0.921, 7.547, 9.605], [6.209, 3.917, 13.838], [4.944, 6.432, 6.956], [1.363, 0.512, 5.939], [7.586, 2.301, 9.34], [6.026, 7.248, 15.491], [7.773, 0.113, 8.184], [3.669, 1.148, 9.653], [8.379, 9.39, 6.013], [0.449, 3.552, 17.99], [7.14, 9.61, 7.07], [4.124, 10.233, 6.82], [3.674, 7.267, 7.591], [6.615, 2.556, 11.774], [10.28, 2.947, 6.42], [1.151, 7.325, 11.18], [7.386, 6.696, 16.267], [2.225, 10.12, 11.826], [6.446, 1.796, 10.361], [7.616, 6.644, 12.747], [0.056, 8.493, 7.476], [9.87, 8.713, 6.023], [2.422, 9.51, 14.982], [3.709, 8.666, 14.519], [2.151, 8.485, 11.788], [3.872, 5.476, 14.226], [5.755, -0.032, 15.892], [10.243, 1.307, 14.14], [9.252, 5.818, 6.473], [8.962, 2.128, 6.958], [8.254, 9.039, 11.737], [9.048, 1.134, 15.205], [9.746, 4.379, 5.829], [3.961, 7.389, 9.186], [6.796, 8.162, 7.734], [7.65, 5.815, 6.878], [4.055, 0.388, 8.313], [0.745, 3.134, 7.735], [3.415, 0.061, 10.806], [5.681, 5.753, 22.135], [0.522, 0.784, 18.066], [5.774, -0.46, 18.336], [9.337, 4.678, 18.453], [5.68, 1.869, 23.608], [7.381, 7.465, 19.548], [3.931, 3.165, 23.238], [2.116, -0.495, 17.958], [2.181, 1.87, 23.61], [7.432, 8.416, 23.236], [0.431, -0.614, 21.85], [7.431, 1.915, 21.654], [5.639, 3.262, 19.748], [5.684, 7.121, 23.606], [5.681, 9.561, 23.66], [2.222, 8.548, 19.429], [3.929, 1.914, 21.653], [9.111, -0.394, 18.343], [3.931, 8.415, 23.236], [7.536, 5.332, 15.366], [7.429, 3.165, 23.238], [0.513, 2.128, 19.55], [7.406, 0.927, 18.093], [9.036, 6.026, 19.932], [3.931, -0.613, 21.846], [5.648, 3.281, 16.501], [9.179, 5.751, 22.136], [0.434, 7.166, 21.65], [4.208, 8.736, 17.743], [9.147, 8.567, 19.81], [0.431, 8.413, 23.237], [2.14, 3.328, 19.856], [3.932, 4.638, 21.849], [9.199, 8.465, 13.98], [5.686, 0.758, 20.009], [2.181, 5.751, 22.134], [9.19, 0.808, 19.992], [10.713, 8.844, 17.896], [7.421, 8.895, 18.033], [9.182, 7.12, 23.607], [9.181, 9.562, 23.665], [5.559, 4.595, 18.26], [4.001, 6.113, 17.865], [2.142, 5.14, 16.185], [0.432, 1.913, 21.656], [7.452, 2.246, 19.577], [0.413, 7.508, 19.506], [3.846, 2.155, 19.601], [2.274, 6.049, 19.944], [5.682, 0.502, 22.135], [3.932, 7.164, 21.651], [2.181, 4.311, 23.661], [5.681, 4.311, 23.663], [2.115, 4.78, 18.276], [2.181, 0.501, 22.138], [9.182, 1.87, 23.611], [5.658, 5.984, 19.955], [2.681, 0.308, 15.956], [9.177, 4.311, 23.664], [7.43, 4.637, 21.848], [1.998, 8.461, 16.301], [7.435, 7.166, 21.65], [2.181, 7.12, 23.605], [7.434, -0.611, 21.848], [2.182, 9.561, 23.663], [3.973, 7.4, 19.491], [0.43, 3.165, 23.24], [3.764, 3.539, 18.039], [5.66, 8.576, 19.818], [9.276, 3.303, 19.881], [9.183, 0.503, 22.139], [0.429, 4.638, 21.85], [2.567, 2.213, 13.516], [5.895, 8.234, 10.776], [8.574, 2.53, 15.822], [7.536, 3.836, 18.146], [3.254, 5.029, 12.231], [1.852, 3.994, 13.556], [0.399, 6.079, 18.136], [6.107, 5.982, 13.776], [6.059, 9.56, 13.115], [10.302, 8.497, 15.797], [4.051, 0.842, 18.019], [7.144, 3.561, 15.548], [3.948, 7.499, 16.128], [2.247, 0.742, 19.934], [4.423, 1.638, 16.196], [10.018, 10.22, 13.025], [9.336, -0.128, 16.212], [3.235, 2.878, 15.151], [6.955, 6.283, 17.798], [8.848, 7.301, 16.369]]}, "run_times": ["melt and quench of 2 cells with the learned potential PET-MAD, 64 runs (164 atoms): 4,152 to 5,146 s each on 4 vCPUs (AMD EPYC).", "r²SCAN relaxation, 127 runs (164 atoms): 97 to 1,127 s each on 16 vCPUs (AMD EPYC, Intel Xeon).", "HSE06 single point, 4 runs (164 atoms): 407 to 981 s each on 16 vCPUs (AMD EPYC, Intel Xeon)."]}